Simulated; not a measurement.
{"formula": "YCo3Sn2", "space_group": "P6/mmm", "property": "electric field gradients and quadrupole couplings", "method": {"name": "r²SCAN", "program": "dft", "known_error": "In our tests on 74 crystals, none a known magnet or with a U, 83 quadrupole couplings lay typically 10% from the measured ones, but small ones can be far off, and in four salts with nearly degenerate d orbitals Fe's Mössbauer splittings were mostly 1.6 to 3 times too large."}, "notes": ["The gradients are for atoms at rest. Vzz is the tensor's principal value of largest size. A coupling is the size of eQVzz/h, for the isotope's tabulated quadrupole moment Q (Stone, IAEA, INDC(NDS)-0833, 2021).", "Spin–orbit coupling is left out, which can move the gradients at and beside Sn. In our tests it moved some heavy elements' by next to nothing, and Bi's in Bi₂Se₃ by over half.", "The gradients are those of the magnetic state, whose order, uneven filling of the orbitals or slight distortion can give a site a gradient or an asymmetry that the structure's symmetry forbids. Where it makes a site's atoms differ, the largest is given. An NQR line leaves out the hyperfine field of that order, which would split it.", "The remaining notes are on the crystal's structure and ground state.", "r²SCAN puts the magnetic metals Cr, Fe and Co too low in energy beside many of their compounds, so one that has been made can seem unstable, most of all where that element is among its competing phases.", "r²SCAN can give a metal moments that are too large, or that the real one lacks, and can choose the wrong order."], "caution": "Some of these results are doubtful; see the notes after them.", "values": {"sites": {"Y": {"Vzz_1e21_V_per_m2": -0.37, "asymmetry": 0.0}, "Co": {"Vzz_1e21_V_per_m2": -4.47, "asymmetry": 0.21, "Vzz_axis": "along c", "isotope": "59Co", "quadrupole_coupling_size_MHz": 45.3, "highest_NQR_line_MHz": 9.67}, "Sn": {"Vzz_1e21_V_per_m2": -14.2, "asymmetry": 0.0}}}, "structure": {"cell": {"a": 5.498, "c": 4.019}, "sites": [["Y", "1a", 0, 0, 0], ["Co", "3g", 0.5, 0, 0.5], ["Sn", "2c", "1/3", "2/3", 0]], "relaxed_in": "r²SCAN", "starting_structure": "a guess, made by putting other elements into a known structure and scaling its cell"}, "ground_state": {"method": "r²SCAN", "program": "dft", "energy_above_hull_meV_per_atom": 280, "magnetic_order": "antiferromagnetic"}, "notes_on_the_results": {"notes": ["By Löwdin's projections, Co's d orbitals hold 7.89 electrons, and dxy + dx²−y² − (dxz + dyz)/2 − dz² is −0.24, with z along the axis of Vzz. These counts move charge from anions to cations, so they compare only between sites with like neighbours, and to about 0.03 electron. A positive imbalance makes Vzz more positive, but uneven p orbitals, which aren't counted, often outweigh it.", "At Y and Sn, a coarser mesh of k-points may change the gradient by up to a quarter, or by 0.04 × 10²¹ V/m² where it is small."]}, "run_times": {"this_property": ["r²SCAN single point with electric field gradients, 2 runs (12 atoms, spin-polarised): 17 s (486 k-points) and 31 s (1,152 k-points) on 16 vCPUs (AMD EPYC).", "r²SCAN single point (12 atoms, 486 k-points, spin-polarised): 23 s on 16 vCPUs (AMD EPYC).", "Together these used 19 vCPU-minutes."]}}